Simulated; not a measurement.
{"material": "amorphous Si₀.₆Nb₀.₄O₂.₂ on 4H-SiC", "family": "amorphous insulators on GaN and silicon carbide", "design": {"channel": "4H-SiC", "host": "Si", "guest": "Nb", "share": 0.4, "nitrogen": 0}, "what": "one cell of amorphous Si₀.₆Nb₀.₄O₂.₂", "formula": "Nb14O77Si21", "method": "Quenched from the melt with the learned potential PET-MAD, which also gave the vibrations, and relaxed with its cell in r²SCAN (our DFT code). The gap with vibrations is from one snapshot, so its difference from the gap at rest is noisy. A gap is at Γ. It passes over one filled level for every 20 anions, and up to as many empty ones that are spread over fewer than ten atoms. The optical permittivity is from r²SCAN in VASP.", "check_against_measurements": {"summary": "Barriers for holes were compared with 18 photoemission values from three groups, mostly of simple oxides on GaN. A change of insulator within one group's values was 0.63 eV off, against 1.03 eV for predicting no change, but among the metal oxides alone it was hardly better than predicting no change. Barriers for electrons failed the same check (1.6 eV off, no better than no change), and oxynitrides, the interface's own dipole and the other properties are unchecked.", "properties": {"barrier for holes": {"bar": "missed, with an error in a change of 0.63 eV, where 0.5 was allowed and predicting no change gives 1.03", "least_change_taken_as_resolved": "0.65 eV"}}, "failed": {"barrier for electrons": "an error in a change of 1.63 eV, against a bar of 0.50 and 1.60 for predicting no change"}}, "known_limit": "Against 12 measured cases on GaN and SiC, ten of this method's conduction edges were within about 0.8 eV, as often high as low. MgO's was about 3 eV too low, and that of an oxide of Al and Ti 1.5 eV too high. So a change in the barrier for electrons between insulators was no better than predicting none.", "caveats": ["By our own rule, a cell is partly crystallised if its cations' strongest Bragg peak is over half a perfect crystal's. Glassy ones have 0.15 to 0.4 of it, and some lie between.", "The hybrid's gaps of these glasses can miss those of real films by about 2 eV either way. Silica's is 9.9 eV against a measured 8.9 (Afanas'ev and Stesmans, 2000), and MgO's barriers on GaN are 2.3 eV for holes and 0.1 for electrons, against a measured 1.2 and 2.8 (Supardan and colleagues, 2019)."], "quench_ps": 13.8, "partly_crystallised": false, "density_g_cm3": 2.853, "optical_permittivity_zz": 2.77, "gap_ev": {"r2scan": 3.952, "hse06": 5.042, "dielectric_dependent_pbe0": 6.867, "dielectric_dependent_pbe0_with_vibrations": 6.76}, "cations": {"Nb": {"anions_around": 5.0, "median_bond_angstrom": 1.928}, "Si": {"anions_around": 4.0, "median_bond_angstrom": 1.62}}, "largest_force_left_ev_angstrom": 0.036, "structure_from_learned_potential": {"lattice_angstrom": [[12.235, 0.0, 0.0], [0.0, 12.235, 0.0], [0.0, 0.0, 12.235]], "sites_fractional": [["Nb", 0.9533, 0.1567, 0.3362], ["O", 0.6142, 0.1099, 0.8141], ["O", 0.9767, 0.5862, 0.8183], ["O", 0.9768, 0.4957, 0.5784], ["O", 0.5327, 0.3296, 0.4713], ["Nb", 0.5354, 0.7693, 0.4335], ["Nb", 0.0332, 0.8605, 0.9734], ["O", 0.6942, 0.4943, 0.7803], ["O", 0.4025, 0.1656, 0.8194], ["O", 0.1606, 0.8153, 0.8975], ["O", 0.7252, 0.1347, 0.0944], ["Si", 0.5346, 0.0365, 0.346], ["Si", 0.288, 0.1084, 0.7847], ["O", 0.6851, 0.7426, 0.4572], ["O", 0.8238, 0.2135, 0.2754], ["O", 0.9469, 0.4426, 0.9623], ["O", 0.8264, 0.111, 0.6759], ["O", 0.4695, 0.463, 0.6377], ["O", 0.0878, 0.32, 0.6367], ["Nb", 0.231, 0.475, 0.1111], ["O", 0.4188, 0.0448, 0.2809], ["O", 0.2902, 0.3663, 0.7073], ["Nb", 0.1729, 0.296, 0.326], ["Si", 0.7677, 0.2445, 0.1572], ["O", 0.4882, 0.5452, 0.9021], ["O", 0.954, 0.7919, 0.8546], ["O", 0.0371, 0.2863, 0.2391], ["O", 0.9173, 0.3875, 0.752], ["O", 0.7919, 0.785, 0.0384], ["O", 0.8629, 0.6129, 0.4468], ["Si", 0.6801, 0.0257, 0.1553], ["Si", 0.3425, 0.4819, 0.6718], ["O", 0.3321, 0.8452, 0.7305], ["O", 0.7003, 0.2039, 0.5272], ["O", 0.5237, 0.2105, 0.6485], ["Si", 0.9419, 0.6211, 0.5527], ["Nb", 0.7431, 0.6352, 0.3531], ["O", 0.2744, 0.5284, 0.5681], ["Si", 0.8988, 0.6893, 0.7899], ["O", 0.8882, 0.2937, 0.5616], ["O", 0.1914, 0.2005, 0.7863], ["O", 0.4884, 0.7589, 0.1121], ["Si", 0.9665, 0.374, 0.6292], ["Nb", 0.5187, 0.4884, 0.4885], ["O", 0.2155, 0.6372, 0.3954], ["O", 0.4946, 0.6437, 0.5166], ["Nb", 0.3057, 0.8577, 0.8773], ["Si", 0.528, 0.8547, 0.0265], ["Si", 0.6571, 0.4644, 0.153], ["Si", 0.271, 0.5262, 0.4373], ["O", 0.8708, 0.2903, 0.0896], ["Si", 0.3032, 0.0638, 0.3391], ["O", 0.6049, 0.793, 0.9375], ["O", 0.1085, 0.8122, 0.3412], ["Si", 0.1477, 0.7381, 0.447], ["Si", 0.5225, 0.2011, 0.7801], ["Nb", 0.0033, 0.3758, 0.0899], ["O", 0.206, 0.0153, 0.2628], ["Si", 0.8314, 0.8272, 0.1576], ["O", 0.0835, 0.507, 0.144], ["O", 0.2851, 0.1955, 0.3502], ["O", 0.7804, 0.9452, 0.1864], ["O", 0.349, 0.7093, 0.9261], ["O", 0.1136, 0.4112, 0.8247], ["O", 0.4523, 0.862, 0.5439], ["O", 0.2585, 0.3556, 0.2008], ["O", 0.3248, 0.5694, 0.7675], ["O", 0.5246, 0.1117, 0.4542], ["O", 0.9634, 0.8447, 0.1359], ["O", 0.5347, 0.5151, 0.1722], ["O", 0.775, 0.6985, 0.8398], ["O", 0.8112, 0.7423, 0.2553], ["O", 0.3929, 0.5023, 0.387], ["O", 0.6277, 0.0795, 0.2639], ["Si", 0.9889, 0.4571, 0.8392], ["O", 0.9896, 0.0324, 0.2604], ["O", 0.4076, 0.7391, 0.3295], ["O", 0.7643, 0.9174, 0.867], ["O", 0.5581, 0.3108, 0.8451], ["O", 0.743, 0.5298, 0.2315], ["O", 0.6713, 0.3329, 0.1768], ["O", 0.8827, 0.108, 0.4638], ["O", 0.3018, 0.0511, 0.6647], ["O", 0.4243, 0.9079, 0.9685], ["O", 0.6842, 0.4733, 0.0221], ["O", 0.1887, 0.425, 0.4038], ["O", 0.0131, 0.9959, 0.9506], ["O", 0.5898, 0.6739, 0.3003], ["O", 0.3132, 0.5842, 0.1773], ["O", 0.5621, 0.911, 0.3692], ["Nb", 0.096, 0.9135, 0.2273], ["Si", 0.5689, 0.2149, 0.5245], ["O", 0.2968, 0.0039, 0.4546], ["O", 0.0455, 0.6918, 0.5131], ["O", 0.1552, 0.8729, 0.0995], ["O", 0.5951, 0.9526, 0.0857], ["Nb", 0.6113, 0.4528, 0.8841], ["O", 0.2614, 0.0102, 0.8679], ["Si", 0.3625, 0.5844, 0.8928], ["Nb", 0.3211, 0.9163, 0.5833], ["Si", 0.7354, 0.7975, 0.9184], ["Nb", 0.4565, 0.6518, 0.215], ["O", 0.1264, 0.3289, 0.0344], ["O", 0.289, 0.5014, 0.9702], ["O", 0.8911, 0.6864, 0.657], ["O", 0.0792, 0.2044, 0.4151], ["Nb", 0.7228, 0.018, 0.7539], ["O", 0.6593, 0.9437, 0.6552], ["O", 0.6569, 0.5169, 0.4406], ["Si", 0.8233, 0.1781, 0.5617], ["Si", 0.1702, 0.3228, 0.7414], ["O", 0.2159, 0.8136, 0.5307]]}, "structure_after_r2scan": {"lattice_angstrom": [[12.556, 0.016, 0.155], [0.016, 11.923, -0.322], [0.155, -0.322, 12.151]], "sites_fractional": [["Nb", 0.9536, 0.1614, 0.3336], ["O", 0.6006, 0.1027, 0.8047], ["O", 0.9864, 0.603, 0.8251], ["O", 0.9668, 0.4819, 0.5775], ["O", 0.5552, 0.3369, 0.4769], ["Nb", 0.5452, 0.778, 0.4365], ["Nb", 0.0344, 0.8645, 0.9705], ["O", 0.6735, 0.4998, 0.7629], ["O", 0.3979, 0.1782, 0.8224], ["O", 0.1582, 0.8252, 0.8866], ["O", 0.7341, 0.1301, 0.0895], ["Si", 0.5298, 0.0398, 0.3428], ["Si", 0.2866, 0.1159, 0.7934], ["O", 0.6914, 0.7506, 0.4595], ["O", 0.8304, 0.2201, 0.2686], ["O", 0.9635, 0.4646, 0.9786], ["O", 0.8161, 0.0885, 0.6717], ["O", 0.4569, 0.4665, 0.6326], ["O", 0.0706, 0.3057, 0.6467], ["Nb", 0.2403, 0.4703, 0.1175], ["O", 0.4156, 0.0243, 0.2833], ["O", 0.273, 0.367, 0.6818], ["Nb", 0.1741, 0.2914, 0.3231], ["Si", 0.7812, 0.2451, 0.1477], ["O", 0.4786, 0.5502, 0.9044], ["O", 0.9489, 0.8138, 0.8469], ["O", 0.043, 0.2855, 0.236], ["O", 0.9164, 0.4004, 0.7699], ["O", 0.7852, 0.7846, 0.0418], ["O", 0.8653, 0.6073, 0.444], ["Si", 0.6784, 0.0284, 0.1528], ["Si", 0.3326, 0.4856, 0.666], ["O", 0.3325, 0.8428, 0.7312], ["O", 0.6937, 0.1818, 0.5308], ["O", 0.5183, 0.2181, 0.6502], ["Si", 0.9432, 0.6104, 0.5482], ["Nb", 0.7488, 0.6378, 0.353], ["O", 0.2743, 0.5484, 0.5685], ["Si", 0.9043, 0.6979, 0.7884], ["O", 0.8689, 0.2862, 0.587], ["O", 0.1912, 0.2083, 0.7935], ["O", 0.486, 0.7637, 0.113], ["Si", 0.9552, 0.3679, 0.6434], ["Nb", 0.5233, 0.4961, 0.4896], ["O", 0.2252, 0.6381, 0.387], ["O", 0.5089, 0.6542, 0.5262], ["Nb", 0.305, 0.8608, 0.8779], ["Si", 0.5278, 0.8518, 0.0218], ["Si", 0.668, 0.4698, 0.1411], ["Si", 0.2788, 0.5302, 0.437], ["O", 0.8848, 0.2859, 0.0794], ["Si", 0.2989, 0.0472, 0.3368], ["O", 0.6054, 0.7769, 0.9369], ["O", 0.0992, 0.8035, 0.3453], ["Si", 0.1458, 0.7316, 0.446], ["Si", 0.5174, 0.2032, 0.7811], ["Nb", 0.0139, 0.3741, 0.0913], ["O", 0.21, 0.9906, 0.2569], ["Si", 0.8291, 0.8305, 0.1602], ["O", 0.0992, 0.5034, 0.1585], ["O", 0.2765, 0.1825, 0.3433], ["O", 0.7725, 0.9494, 0.1949], ["O", 0.3334, 0.7117, 0.9372], ["O", 0.1147, 0.423, 0.8234], ["O", 0.4464, 0.873, 0.5404], ["O", 0.2605, 0.3424, 0.1956], ["O", 0.3151, 0.5662, 0.7738], ["O", 0.5104, 0.1233, 0.45], ["O", 0.957, 0.848, 0.1326], ["O", 0.5469, 0.5159, 0.1695], ["O", 0.7836, 0.6939, 0.8404], ["O", 0.8168, 0.7479, 0.2593], ["O", 0.4011, 0.502, 0.3933], ["O", 0.6136, 0.0901, 0.2557], ["Si", 0.9954, 0.4724, 0.8506], ["O", 0.9989, 0.0326, 0.2591], ["O", 0.4188, 0.7393, 0.3392], ["O", 0.7515, 0.916, 0.8709], ["O", 0.5584, 0.3137, 0.8509], ["O", 0.7515, 0.5357, 0.2208], ["O", 0.6857, 0.3364, 0.1592], ["O", 0.8811, 0.1084, 0.4582], ["O", 0.2978, 0.0522, 0.6712], ["O", 0.4312, 0.9062, 0.9606], ["O", 0.6885, 0.4848, 0.0089], ["O", 0.2016, 0.4226, 0.4059], ["O", 0.0288, 0.0069, 0.9732], ["O", 0.5996, 0.6859, 0.2959], ["O", 0.3305, 0.5761, 0.1831], ["O", 0.5744, 0.9201, 0.3738], ["Nb", 0.0924, 0.898, 0.2269], ["Si", 0.5696, 0.2168, 0.5274], ["O", 0.2849, 0.9994, 0.4561], ["O", 0.0514, 0.6689, 0.5075], ["O", 0.1476, 0.8413, 0.0983], ["O", 0.5988, 0.9514, 0.079], ["Nb", 0.6048, 0.4637, 0.8785], ["O", 0.2661, 0.0192, 0.879], ["Si", 0.3539, 0.5838, 0.8982], ["Nb", 0.3139, 0.9156, 0.5835], ["Si", 0.7327, 0.7929, 0.9217], ["Nb", 0.468, 0.6544, 0.2153], ["O", 0.1294, 0.3228, 0.0255], ["O", 0.2868, 0.4949, 0.9723], ["O", 0.8985, 0.6856, 0.6552], ["O", 0.0724, 0.2147, 0.4161], ["Nb", 0.7102, 0.0036, 0.7513], ["O", 0.653, 0.915, 0.6557], ["O", 0.6573, 0.5245, 0.4287], ["Si", 0.8146, 0.1647, 0.565], ["Si", 0.163, 0.3244, 0.7379], ["O", 0.2062, 0.8112, 0.536]]}, "run_times": ["r²SCAN and HSE06 on the channel's crystal in our DFT code (8 atoms): 8 s on 16 vCPUs (Intel Xeon).", "melt, quench and vibrations of the glass with PET-MAD, 6 runs (112 atoms): 2,250 to 2,415 s each on 4 vCPUs (AMD EPYC).", "r²SCAN relaxation of the glass in our DFT code, 6 runs (112 atoms): 151 to 645 s each on 16 vCPUs (AMD EPYC, Intel Xeon).", "levels of the glass in our DFT code, once with HSE06 and twice with dielectric-dependent PBE0, 6 runs (112 atoms): 336 to 1,456 s each on 16 vCPUs (AMD EPYC, Intel Xeon).", "melt and quench of the insulator on the channel with PET-MAD, 10 runs (276 atoms): 1,371 to 2,962 s each on 16 vCPUs (AMD EPYC).", "r²SCAN relaxation of the stack in our DFT code, 10 runs (372 atoms): 212 to 426 s each on 16 vCPUs (Intel Xeon)."]}